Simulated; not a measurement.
{"formula": "FeS", "space_group": "Cmme", "property": "phonon spectrum", "method": {"name": "harmonic phonons by finite displacements in r²SCAN+rVV10", "program": "The DFT code for the forces and phonopy 4.13 for the interpolation, with our own scripts for the force constants and sums", "known_error": "In our tests of r²SCAN on magnetic insulators, mostly with a U, the highest optical frequency at Γ, without any longitudinal shift, was typically 1% from the measured one and at worst 35% (17 crystals), and the entropy, which lacks the spins' part, up to 22% too low (4)."}, "notes": ["The force constants are from frozen waves at 6 distinct wavevectors, on a superlattice that is at least 7 Å across.", "The sums over the modes are given whether or not the crystal survives to each temperature, and leave out anharmonicity, thermal expansion and the spins' part.", "An instability between the calculated wavevectors could be missed, as could a weak one to a uniform strain.", "The Debye temperature is that of a Debye spectrum with the same mean frequency, and can lie far from the usual one, which rests on the sound waves.", "Wavevectors q are in the reciprocal axes of the conventional cell.", "The remaining notes are on the crystal's structure and ground state.", "In square sheets of Fe in tetrahedra, r²SCAN gives moments that are too large, and often a gap. Real crystals with such sheets are mostly metals, with smaller moments or, as in FeSe and LiFeAs, no magnetic order.", "r²SCAN+rVV10 can choose the wrong magnetic order, or give one to a crystal that really has none."], "caution": "Some of these results are doubtful; see the notes after them.", "values": {"has_imaginary_modes": false, "highest_frequency_cm-1": 355, "optical_frequencies_at_gamma_cm-1": [155, 185, 188, 296, 296, 337, 341, 352, 353], "frequencies_at_zone_boundary_cm-1": {"q = (0, 0, 1/2)": [39, 42, 60, 153, 181, 189, 283, 297, 341, 349, 350, 350], "q = (1/2, 1/2, 1/2)": [80, 80, 134, 134, 209, 209, 307, 307, 327, 327, 338, 338], "q = (1, 0, 0)": [83, 94, 176, 176, 193, 213, 287, 306, 313, 318, 347, 349], "q = (1, 0, 1/2)": [85, 105, 175, 176, 192, 213, 281, 310, 311, 323, 343, 350], "q = (1/2, 1/2, 0)": [90, 90, 134, 134, 209, 209, 302, 302, 328, 328, 340, 340]}, "dispersion_cm-1": {"(ζ, 0, 0)": {"ζ = 0": [0, 0, 0, 155, 185, 188, 296, 296, 337, 341, 352, 353], "ζ = 1/4": [29, 36, 85, 164, 187, 189, 286, 313, 333, 335, 348, 351], "ζ = 1/2*": [43, 77, 145, 180, 191, 194, 281, 327, 328, 330, 333, 344], "ζ = 3/4*": [74, 91, 172, 181, 194, 203, 284, 314, 319, 320, 344, 345], "ζ = 1": [83, 94, 176, 176, 193, 213, 287, 306, 313, 318, 347, 349]}, "(0, ζ, 0)": {"ζ = 0": [0, 0, 0, 155, 185, 188, 296, 296, 337, 341, 352, 353], "ζ = 1/4*": [31, 32, 81, 158, 187, 187, 294, 299, 338, 341, 345, 351], "ζ = 1/2*": [59, 62, 147, 165, 184, 194, 293, 307, 325, 327, 348, 349], "ζ = 3/4*": [78, 85, 172, 178, 183, 206, 300, 303, 313, 315, 349, 350], "ζ = 1": [83, 94, 176, 176, 193, 213, 287, 306, 313, 318, 347, 349]}, "(0, 0, ζ)": {"ζ = 0": [0, 0, 0, 155, 185, 188, 296, 296, 337, 341, 352, 353], "ζ = 1/8*": [15, 16, 22, 155, 184, 188, 294, 296, 337, 343, 352, 352], "ζ = 1/4*": [27, 29, 42, 154, 183, 188, 289, 297, 338, 346, 351, 351], "ζ = 3/8*": [36, 38, 55, 153, 181, 189, 285, 297, 340, 349, 350, 351], "ζ = 1/2": [39, 42, 60, 153, 181, 189, 283, 297, 341, 349, 350, 350]}}, "density_of_states": {"bin_width_cm-1": 20, "percent_of_modes": [0, 1, 3, 8, 6, 1, 2, 5, 6, 10, 6, 0, 0, 0, 8, 12, 15, 15]}, "mean_frequency_cm-1": 231, "mean_frequency_by_element_cm-1": {"Fe": 198, "S": 263}, "debye_temperature_of_the_mean_frequency_K": 443, "widest_gap_cm-1": 68, "branch_groups": [{"branches": 6, "range_cm-1": [0, 213], "kinetic_energy_percent": {"Fe": 70, "S": 30}}, {"branches": 6, "range_cm-1": [281, 355], "kinetic_energy_percent": {"S": 70, "Fe": 30}}], "zero_point_energy_meV_per_atom": 42.9, "vibrational_free_energy_meV_per_atom": {"50 K": 42, "100 K": 40, "200 K": 26, "298 K": 2, "600 K": -112, "1000 K": -321}, "vibrational_entropy_J_per_K_mol_atoms": {"50 K": 2.7, "100 K": 8.1, "200 K": 19.0, "298 K": 27.3, "600 K": 43.7, "1000 K": 56.2}, "isochoric_heat_capacity_J_per_K_mol_atoms": {"50 K": 4.8, "100 K": 11.6, "200 K": 19.5, "298 K": 22.2, "600 K": 24.2, "1000 K": 24.7}, "isochoric_specific_heat_at_298_K_J_per_g_K": 0.504, "mean_on_site_force_constant_N_per_m": {"Fe": 162, "S": 148}, "rms_displacement_along_one_axis_at_298_K_Å": null, "rms_displacement_along_one_axis_at_0_K_Å": null, "rms_displacement_by_axis_at_298_K_Å": null}, "measured": ["Measured on FeS (tetragonal anti-PbO type, P4/nmm): Debye temperature 257 K (single crystal, calorimetric, relaxation calorimetry).", "Measured on FeS (troilite, P-62c): heat capacity 50.54 J/(mol K), or 25.27 J/(K·mol of atoms) (298 K).", "Measured on FeS (α, P-62c): heat capacity 50.5 J/(mol K), or 25.2 J/(K·mol of atoms) (298 K).", "Measured on FeS (troilite, P-62c): heat capacity 50.5 J/(mol K) (298.15 K).", "Measured on FeS (troilite, P-62c): standard entropy 60.29 J/(mol K) (298 K).", "Measured on FeS (pyrrhotite-α): standard entropy 60.29 J/(mol K), or 30.14 J/(K·mol of atoms) (298 K)."], "structure": {"cell": {"a": 5.303, "b": 5.51, "c": 5.025}, "sites": [["Fe", "4a", 0.25, 0, 0], ["S", "4g", 0, 0.25, 0.2506]], "relaxed_in": "r²SCAN+rVV10", "starting_structure": "a calculated one from the Open Quantum Materials Database"}, "ground_state": {"method": "r²SCAN+rVV10", "program": "dft", "energy_above_hull_meV_per_atom": 0, "magnetic_order": "antiferromagnetic"}, "notes_on_the_results": {"notes": ["No Born charges could be had, so the LO–TO splitting is left out near Γ, and the top of each band of modes may be too low. So may the highest frequency, and any gap between the bands may be too wide or not be real.", "No mode is imaginary at the wavevectors that were calculated. Between them the interpolation dips to 11i cm⁻¹ in a few modes, which is probably its own error. Calculated directly at q = (1/4, 0, 0), where it gave 10i, the lowest mode is 29 cm⁻¹.", "The zone's boundary is listed only where a wave doubles the cell. The softest mode there has 65% of its kinetic energy on Fe and 35% on S, and moves the atoms mostly along a.", "The displacements are unsettled and may be far off, and the sums at 50 to 200 K are less sure than the rest, since they rest on the longest waves, which the interpolation makes too soft.", "The forces are those of its calculated antiferromagnetic order at 0 K.", "The dispersion's lines are in the reciprocal axes of the conventional cell, and run from Γ up to the wave that doubles the primitive cell. A point with * is interpolated, which is least sure for the lowest branches, and can make a real mode imaginary. On a superlattice under 10 Å across, a low mode with * can be off by half or more, as one was in our test of HfVGe. Here the interpolation may well make the lowest modes too soft. Without the LO–TO splitting, its longitudinal modes may be too low at ζ = 0, and any interpolated point is less sure.", "The remaining notes are on the crystal's structure and ground state.", "The crystal's relaxation moved far from the starting structure.", "The crystal's relaxation began in space group Cmce with 8 atoms in the primitive cell, and ended within 0.03 Å of the higher symmetry of space group Cmme."]}, "run_times": {"this_property": ["r²SCAN+rVV10 single point, 23 runs (spin-polarised): from 15 s (8 atoms, 384 k-points) to 4.7 min (64 atoms, 40 k-points) on 16 vCPUs, summing to 24 min.", "PBEsol+U single point, 3 runs (16 atoms, spin-polarised): from 7 s (18 k-points, light settings) to 9 s (36 k-points) on 4 vCPUs (Intel Xeon), summing to 23 s.", "PBEsol+U relaxation (16 atoms, 36 k-points, spin-polarised, 15 steps): 75 s on 4 vCPUs (Intel Xeon).", "PBEsol+U relaxation (16 atoms, 144 k-points, spin-polarised, 2 steps): 18 s on 16 vCPUs (Intel Xeon).", "PBEsol+U search for the lowest filling of the orbitals (16 atoms, 8 k-points, spin-polarised, light settings): 28 s on 4 vCPUs (Intel Xeon).", "PBEsol+U single point with band energies, 3 runs (16 atoms, 144 k-points, spin-polarised): from 15 s (bands at 29 k-points) to 29 s (bands at 73 k-points) on 16 vCPUs (Intel Xeon), summing to 60 s.", "PBEsol+U DFPT permittivity and Born charges with their ground state (16 atoms, 48 k-points, further k-points of its own for the field's response, spin-polarised): 2.0 min on 16 vCPUs (Intel Xeon).", "phonopy, phonon spectrum and thermal properties from given force constants (4 atoms): 2 s on 4 vCPUs (Intel Xeon).", "phonopy, phonon density of states from given force constants (4 atoms): 1 s on 4 vCPUs (AMD EPYC).", "phonopy, phonon dispersion from given force constants (4 atoms): 1 s on 4 vCPUs (AMD EPYC).", "Together these used 7.4 vCPU-hours."]}}